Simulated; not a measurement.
{"formula": "Nb12WO33", "space_group": "C2", "property": "relaxed structure and formation energy", "method": {"name": "r²SCAN", "program": "dft", "known_error": "On oxides and halides in our tests, it missed measured formation enthalpies by 0.07 eV per atom and volumes by 1% on average. Its competing phases and elements may have used any of our builds. Put on one zero, their energies agreed within 0.13 meV per atom in nine of ten, but about one magnetic run in fifty ended in another state."}, "notes": ["A learned potential took the relaxation's first steps, and DFT finished it. No distortion of lower symmetry was looked for, except any that an order of spins or orbitals brings, so the crystal may be unstable against one.", "The values with spin–orbit coupling rest on a further run, with no atom moved. All the others leave it out.", "The hull is built from a list of measured and predicted phases of these elements, in the same method. Most of those were relaxed by a learned potential and then loosely by DFT, which in a few left the potential's cell as it was.", "In our tests the cohesive energies of 22 transition metals missed by 0.4 eV per atom on average, and a compound carries its elements' errors in proportion.", "A label such as Nb1 counts that element's sites, in the structure's order.", "The formation energy is relative to bcc Nb, bcc W and O₂ molecules.", "The gap in r²SCAN is typically 20 to 30% too narrow, by our tests."], "values": {"formation_energy_eV_per_atom": -2.843, "energy_above_hull_meV_per_atom": 0, "cohesive_energy_eV_per_atom": 6.73, "band_gap_eV": 2.5, "gap_is_direct": false, "least_direct_gap_eV": 2.65, "density_g_per_cm3": 4.75, "volume_Å3_per_atom": 13.88, "magnetic_order": "none", "formation_energy_with_spin_orbit_eV_per_atom": -2.842, "band_gap_with_spin_orbit_eV": 2.5, "least_direct_gap_with_spin_orbit_eV": 2.65, "dimensions_of_bonding": 3, "is_polar": true, "nearest_neighbours_Å": {"W–O": 1.77, "Nb–O": 1.78}, "neighbours": {"Nb1, Nb2 and Nb5": "6 O at 1.82 to 2.28 Å [NbO₆ octahedron, uneven bonds, angles 74 to 106°]", "Nb3 and Nb4": "6 O at 1.82 to 2.29 Å [NbO₆ octahedron, uneven bonds, angles 74 to 105°]", "Nb6": "6 O (5 at 1.78 to 2.01 and 1 at 2.32 Å) [NbO₆ octahedron, uneven bonds, angles 74 to 106°]", "W": "4 O (2 at 1.77 and 2 at 1.78 Å) [WO₄ tetrahedron, angles 107 to 114°]", "O1, O2, O7, O9, O10, O13, O14 and O15": "2 Nb at 1.82 to 2.04 Å (169 to 175° apart)", "O3 and O6": "1 W at 1.77 to 1.78 Å and 1 Nb at 2.15 to 2.17 Å (W–O–Nb 136°)", "O4 and O12": "2 Nb (1 at 1.78 to 1.82 and 1 at 2.04 to 2.11 Å) (172 to 177° apart)", "O5, O8, O11, O16 and O17": "3 Nb (2 at 1.97 to 2.01 and 1 at 2.28 to 2.32 Å, the nearest two 147 to 148° apart)"}, "shortest_distances_of_other_pairs_Å": {"Nb–Nb": 3.39, "Nb–W": 3.64, "W–W": 3.82}, "lowest_mixture_of_other_formulas": [{"formula": "Nb2O5", "space_group": "C2/c", "share_of_atoms": 0.913, "formation_energy_eV_per_atom": -2.889, "structure_is_from": "the Materials Project"}, {"formula": "WO3", "space_group": "Pbcn", "share_of_atoms": 0.087, "formation_energy_eV_per_atom": -2.313, "structure_is_from": "the Materials Project"}], "energy_above_that_mixture_meV_per_atom": -4}, "structure": {"cell": {"a": 22.432, "b": 3.822, "c": 17.837, "beta": 123.4}, "sites": [["Nb", "4c", 0.035, 0.0085, 0.2867], ["Nb", "4c", 0.0828, -0.0323, 0.619], ["Nb", "4c", 0.1311, 0.5122, 0.2324], ["Nb", "4c", 0.1333, 0.9962, 0.9543], ["Nb", "4c", 0.2011, 0.0061, 0.5262], ["Nb", "4c", 0.248, 0.5003, 0.1375], ["W", "2a", 0, 0.2537, 0], ["O", "2b", 0, -0.0071, 0.5], ["O", "4c", 0.0241, 0.0035, 0.6735], ["O", "4c", 0.0338, 0.5079, 0.0986], ["O", "4c", 0.0496, 0.0037, 0.8442], ["O", "4c", 0.0496, 0.5077, 0.2708], ["O", "4c", 0.072, 1.0018, 0.0137], ["O", "4c", 0.0903, 0.494, 0.6313], ["O", "4c", 0.1055, 0.0087, 0.2316], ["O", "4c", 0.1223, 0.007, 0.4038], ["O", "4c", 0.1479, 0.0019, 0.5749], ["O", "4c", 0.1494, 0.5006, 0.9908], ["O", "4c", 0.1748, -0.0022, 0.7504], ["O", "4c", 0.1793, 0.5054, 0.1763], ["O", "4c", 0.1969, 0.0029, 0.9189], ["O", "4c", 0.2067, 0.5074, 0.349], ["O", "4c", 0.2218, 0.5063, 0.5195], ["O", "4c", 0.2243, 1.0013, 0.1029]], "relaxed_in": "r²SCAN", "before_relaxation": {"source": "a calculated one from the Materials Project", "space_group": "C2", "cell": {"a": 22.793, "b": 3.87, "c": 18.175, "beta": 123.45}, "sites": [["Nb", "4c", 0.0351, 0.0003, 0.2871], ["Nb", "4c", 0.0823, 0.0001, 0.6187], ["Nb", "4c", 0.1318, 0.5045, 0.2328], ["Nb", "4c", 0.1328, 0.9957, 0.9537], ["Nb", "4c", 0.201, 0.0002, 0.527], ["Nb", "4c", 0.2486, 0.5, 0.1383], ["W", "2a", 0, 0.2539, 0], ["O", "2b", 0, 0.0001, 0.5], ["O", "4c", 0.0255, 0, 0.6754], ["O", "4c", 0.0361, 0.5047, 0.1002], ["O", "4c", 0.0493, 0.0005, 0.8446], ["O", "4c", 0.0488, 0.5006, 0.27], ["O", "4c", 0.0711, 0.994, 0.0124], ["O", "4c", 0.088, 0.5001, 0.627], ["O", "4c", 0.1069, 0.0015, 0.234], ["O", "4c", 0.1208, 0, 0.4049], ["O", "4c", 0.1476, 0.0002, 0.5748], ["O", "4c", 0.1487, 0.4987, 0.9917], ["O", "4c", 0.1741, 0.0002, 0.75], ["O", "4c", 0.1815, 0.4996, 0.1791], ["O", "4c", 0.1954, 0.0002, 0.9169], ["O", "4c", 0.2078, 0.4996, 0.3493], ["O", "4c", 0.2231, 0.5, 0.5215], ["O", "4c", 0.2249, 0.9996, 0.1035]]}}, "notes_on_the_results": {"notes": ["Through their 6 O, Nb1, Nb5 and Nb6 each share edges with 2 Nb, and corners with 5 Nb (Nb–O–Nb 148 to 177°). Through its 6 O, Nb2 shares corners with 6 Nb (Nb–O–Nb 169 to 177°). Through their 6 O, Nb3 and Nb4 each share edges with 2 Nb, and corners with 4 Nb (Nb–O–Nb 147 to 173°) and 1 W. Through its 4 O, W shares corners with 4 Nb.", "Another structure of this formula, one from the Materials Project in space group P1, is level with the crystal, and has nearly the same volume.", "The relaxed crystal is itself among the listed phases, one from the Materials Project, and the Materials Project or the COD lists a sample in its space group.", "No moments survive from a start with parallel spins.", "The band gap is indirect, from the zone-boundary point k = (0.5, 0.5, 0) to Γ. The least direct gap lies at Γ. Here k is in the reciprocal axes of the conventional cell."]}, "run_times": {"relaxation_and_ground_state": ["The learned potential PET-MAD, first guess at the structure, which DFT may not use (46 atoms): 14 s on 4 vCPUs (Intel Xeon).", "r²SCAN single point (46 atoms, 24 k-points, spin-polarised): 25 s on 16 vCPUs (AMD EPYC).", "r²SCAN single point, 2 runs (46 atoms): 28 s (12 k-points) and 3.0 min (80 k-points) on 4 vCPUs.", "r²SCAN relaxation (46 atoms, 24 k-points, 9 steps): 6 s on one H100 GPU.", "r²SCAN single point with band energies, 2 runs (46 atoms, 24 k-points): 19 s (bands at 13 k-points) and 33 s (bands at 35 k-points) on 16 vCPUs (AMD EPYC).", "r²SCAN+SOC single point with band energies (46 atoms, 12 k-points, bands at 8 k-points): 55 s on 16 vCPUs (AMD EPYC).", "Together these used 50 vCPU-minutes and 6 s of an H100."]}}